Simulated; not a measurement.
{"formula": "Na3Ca2TaO6", "space_group": "Fddd", "property": "phonon spectrum", "method": {"name": "harmonic phonons by finite displacements in r²SCAN", "program": "The DFT code for the forces and phonopy 4.13 for the interpolation, with our own scripts for the force constants and sums", "known_error": "In our tests of r²SCAN on insulators without moments, the highest optical frequency at Γ, without any longitudinal shift, was typically 1.3% from the measured one (91 crystals) and the entropy at 298 K 1.2% (62), with nine in ten within about 6 and 4%, but one soft polar mode was 30% too low."}, "notes": ["The force constants are from frozen waves at 5 distinct wavevectors, on a superlattice that is at least 11 Å across.", "The LO–TO splitting is from Born charges and ε∞ found by perturbation theory with r²SCAN.", "The sums over the modes are given whether or not the crystal survives to each temperature, and leave out anharmonicity and thermal expansion.", "An instability between the calculated wavevectors could be missed, as could a weak one to a uniform strain.", "The Debye temperature is that of a Debye spectrum with the same mean frequency, and can lie far from the usual one, which rests on the sound waves.", "The dispersion's lines are in the reciprocal axes of the conventional cell, and run from Γ up to the wave that doubles the primitive cell. A point with * is interpolated, which is least sure for the lowest branches, and can make a real mode imaginary. At ζ = 0 the longitudinal modes have their shift for that direction.", "Wavevectors q are in the reciprocal axes of the conventional cell. After ≡ comes the shortest equivalent one.", "The values leave out spin–orbit coupling.", "The remaining notes are on the crystal's structure and ground state.", "In a wide-gap oxide of Ti, V, Nb, Ta, Mo or W, the gap in r²SCAN is typically 0 to 15% below the measured edge of absorption, by our tests."], "values": {"has_imaginary_modes": false, "highest_frequency_cm-1": 687, "optical_frequencies_at_gamma_cm-1": [85, 102, 104, 108, 141, 144, 146, 151, 154, 171, 179, 179, 190, 191, 193, 206, 207, 210, 223, 226, 229, 240, 246, 246, 250, 258, 274, 275, 279, 280, 280, 285, 289, 296, 301, 303, 304, 306, 331, 337, 345, 353, 355, 359, 363, 363, 370, 375, 393, 401, 419, 422, 442, 457, 465, 467, 471, 472, 472, 473, 485, 493, 495, 502, 505, 542, 597, 674, 683], "frequencies_at_zone_boundary_cm-1": {"q = (0, 0, 1)": [51, 51, 66, 66, 105, 105, 105, 105, 140, 140, 162, 162, 173, 173, 179, 179, 198, 198, 208, 208, 222, 222, 227, 227, 240, 240, 251, 251, 257, 257, 280, 280, 282, 282, 290, 290, 304, 304, 304, 304, 315, 315, 346, 346, 346, 346, 363, 363, 383, 383, 403, 403, 433, 433, 434, 434, 464, 464, 465, 465, 479, 479, 487, 487, 494, 494, 523, 523, 617, 617, 679, 679], "q = (1/2, 1/2, 1/2)": [77, 88, 99, 107, 108, 120, 127, 132, 149, 159, 162, 166, 169, 178, 179, 187, 189, 196, 197, 202, 219, 222, 228, 231, 232, 237, 245, 245, 254, 262, 264, 273, 284, 286, 289, 295, 296, 299, 302, 310, 320, 326, 339, 342, 352, 355, 359, 361, 372, 384, 386, 396, 422, 426, 427, 436, 454, 456, 465, 466, 476, 479, 485, 488, 499, 527, 530, 551, 570, 590, 680, 682], "q = (1, 0, 0) ≡ (0, 1, 1)": [96, 96, 109, 109, 124, 124, 125, 125, 143, 143, 157, 157, 166, 166, 176, 176, 179, 179, 212, 212, 214, 214, 216, 216, 234, 234, 237, 237, 250, 250, 267, 267, 277, 277, 289, 289, 303, 303, 304, 304, 311, 311, 348, 348, 348, 348, 359, 359, 389, 389, 413, 413, 430, 430, 430, 430, 448, 448, 461, 461, 472, 472, 502, 502, 520, 520, 550, 550, 555, 555, 684, 684], "q = (0, 1, 0)": [101, 101, 105, 105, 116, 116, 131, 131, 140, 140, 155, 155, 163, 163, 176, 176, 179, 179, 207, 207, 212, 212, 223, 223, 223, 223, 242, 242, 259, 259, 266, 266, 278, 278, 289, 289, 306, 306, 310, 310, 316, 316, 346, 346, 358, 358, 358, 358, 383, 383, 404, 404, 416, 416, 443, 443, 449, 449, 460, 460, 479, 479, 492, 492, 525, 525, 542, 542, 559, 559, 684, 684]}, "dispersion_cm-1": {"(ζ, 0, 0)": {"ζ = 0": [0, 0, 0, 85, 102, 104, 108, 141, 144, 146, 151, 154, 171, 179, 179, 190, 191, 193, 206, 207, 210, 224, 226, 229, 246, 246, 248, 250, 258, 274, 275, 279, 280, 280, 289, 296, 301, 303, 304, 306, 314, 331, 337, 353, 353, 355, 359, 363, 363, 370, 375, 393, 411, 422, 442, 457, 465, 467, 469, 472, 472, 473, 485, 493, 495, 502, 505, 542, 597, 617, 674, 683], "ζ = 1/2*": [74, 93, 101, 105, 114, 117, 121, 140, 154, 154, 167, 169, 169, 170, 176, 182, 189, 192, 196, 202, 220, 225, 226, 227, 231, 240, 242, 247, 250, 262, 265, 275, 284, 285, 286, 289, 295, 303, 310, 313, 320, 328, 342, 345, 346, 350, 359, 362, 369, 391, 399, 407, 411, 418, 436, 437, 454, 456, 466, 468, 475, 476, 478, 482, 508, 526, 539, 548, 555, 598, 674, 683], "ζ = 1": [96, 96, 109, 109, 124, 124, 125, 125, 143, 143, 157, 157, 166, 166, 176, 176, 179, 179, 212, 212, 214, 214, 216, 216, 234, 234, 237, 237, 250, 250, 267, 267, 277, 277, 289, 289, 303, 303, 304, 304, 311, 311, 348, 348, 348, 348, 359, 359, 389, 389, 413, 413, 430, 430, 430, 430, 448, 448, 461, 461, 472, 472, 502, 502, 520, 520, 550, 550, 555, 555, 684, 684]}, "(0, ζ, 0)": {"ζ = 0": [0, 0, 0, 85, 102, 108, 117, 141, 145, 146, 151, 154, 171, 179, 179, 191, 193, 194, 206, 207, 210, 223, 226, 229, 240, 246, 250, 251, 258, 274, 279, 279, 280, 285, 285, 289, 296, 301, 303, 304, 323, 331, 337, 345, 353, 355, 359, 363, 370, 375, 393, 401, 419, 422, 442, 448, 457, 465, 467, 471, 472, 472, 485, 493, 495, 502, 505, 542, 597, 626, 674, 683], "ζ = 1/2*": [62, 65, 90, 96, 99, 123, 125, 126, 142, 143, 149, 157, 165, 175, 176, 178, 189, 197, 203, 212, 214, 216, 219, 226, 229, 234, 244, 246, 260, 269, 271, 272, 279, 288, 289, 299, 300, 304, 305, 308, 320, 322, 346, 349, 351, 359, 359, 360, 366, 384, 390, 390, 416, 431, 434, 446, 447, 461, 461, 462, 478, 481, 486, 500, 505, 512, 516, 538, 580, 601, 683, 687], "ζ = 1": [101, 101, 105, 105, 116, 116, 131, 131, 140, 140, 155, 155, 163, 163, 176, 176, 179, 179, 207, 207, 212, 212, 223, 223, 223, 223, 242, 242, 259, 259, 266, 266, 278, 278, 289, 289, 306, 306, 310, 310, 316, 316, 346, 346, 358, 358, 358, 358, 383, 383, 404, 404, 416, 416, 443, 443, 449, 449, 460, 460, 479, 479, 492, 492, 525, 525, 542, 542, 559, 559, 684, 684]}, "(0, 0, ζ)": {"ζ = 0": [0, 0, 0, 85, 102, 104, 108, 141, 144, 146, 151, 154, 171, 179, 180, 190, 191, 193, 206, 207, 210, 223, 229, 235, 240, 246, 246, 250, 258, 275, 278, 279, 279, 280, 285, 289, 296, 303, 304, 305, 306, 331, 345, 353, 355, 359, 363, 363, 370, 374, 393, 401, 419, 422, 442, 457, 459, 465, 467, 471, 472, 473, 485, 493, 495, 502, 503, 542, 597, 634, 674, 683], "ζ = 1/2*": [27, 32, 57, 76, 92, 105, 105, 137, 141, 141, 156, 161, 171, 174, 182, 187, 187, 197, 207, 209, 212, 224, 231, 231, 239, 244, 247, 249, 262, 265, 276, 280, 280, 284, 284, 293, 299, 304, 305, 306, 306, 327, 344, 348, 349, 354, 362, 366, 373, 380, 398, 403, 424, 425, 439, 448, 462, 465, 466, 467, 476, 476, 485, 492, 493, 499, 510, 536, 604, 629, 676, 682], "ζ = 1": [51, 51, 66, 66, 105, 105, 105, 105, 140, 140, 162, 162, 173, 173, 179, 179, 198, 198, 208, 208, 222, 222, 227, 227, 240, 240, 251, 251, 257, 257, 280, 280, 282, 282, 290, 290, 304, 304, 304, 304, 315, 315, 346, 346, 346, 346, 363, 363, 383, 383, 403, 403, 433, 433, 434, 434, 464, 464, 465, 465, 479, 479, 487, 487, 494, 494, 523, 523, 617, 617, 679, 679]}}, "density_of_states": {"bin_width_cm-1": 40, "percent_of_modes": [0, 2, 7, 7, 10, 11, 9, 13, 8, 6, 5, 9, 5, 4, 2, 1, 1, 2]}, "mean_frequency_cm-1": 314, "mean_frequency_by_element_cm-1": {"Na": 203, "Ca": 256, "Ta": 174, "O": 413}, "debye_temperature_of_the_mean_frequency_K": 603, "widest_gap_cm-1": 40, "branch_groups": [{"branches": 70, "range_cm-1": [0, 634], "kinetic_energy_percent": {"O": 49, "Na": 26, "Ca": 17}}, {"branches": 2, "range_cm-1": [674, 687], "kinetic_energy_percent": {"O": 98}}], "zero_point_energy_meV_per_atom": 58.4, "vibrational_free_energy_meV_per_atom": {"50 K": 58, "100 K": 57, "200 K": 48, "298 K": 31, "600 K": -59, "1000 K": -235}, "vibrational_entropy_J_per_K_mol_atoms": {"50 K": 0.9, "100 K": 4.3, "200 K": 12.9, "298 K": 20.3, "600 K": 35.8, "1000 K": 48.1}, "isochoric_heat_capacity_J_per_K_mol_atoms": {"50 K": 2.4, "100 K": 8.2, "200 K": 16.5, "298 K": 20.3, "600 K": 23.6, "1000 K": 24.4}, "isochoric_specific_heat_at_298_K_J_per_g_K": 0.571, "mean_on_site_force_constant_N_per_m": {"Na": 61, "Ca": 175, "Ta": 482, "O": 175}, "rms_displacement_along_one_axis_at_298_K_Å": {"Na": 0.107, "Ca": 0.073, "Ta": 0.059, "O": 0.077}, "rms_displacement_along_one_axis_at_0_K_Å": {"Na": 0.064, "Ca": 0.044, "Ta": 0.027, "O": 0.054}, "rms_displacement_by_axis_at_298_K_Å": {"Na": {"a": 0.097, "b": 0.122, "c": 0.1}, "Ca": {"a": 0.077, "b": 0.073, "c": 0.069}, "Ta": {"a": 0.061, "b": 0.059, "c": 0.057}, "O": {"a": 0.077, "b": 0.077, "c": 0.076}}}, "structure": {"origin_choice": 2, "cell": {"a": 6.573, "b": 9.459, "c": 19.596}, "sites": [["Na", "8a", 0.125, 0.125, 0.125], ["Na", "16g", 0.125, 0.125, 0.2885], ["Ca", "16g", 0.125, 0.125, 0.4556], ["Ta", "8b", 0.125, 0.125, 0.625], ["O", "16f", 0.125, 0.4125, 0.125], ["O", "32h", 0.0907, 0.3712, 0.8014]], "relaxed_in": "r²SCAN", "starting_structure": "a measured one from the Crystallography Open Database"}, "ground_state": {"method": "r²SCAN", "program": "dft", "energy_above_hull_meV_per_atom": 0, "magnetic_order": "none"}, "notes_on_the_results": {"notes": ["The optical frequencies at Γ are without the shift of the longitudinal modes, which takes none above the highest.", "The zone's boundary is listed only where a wave doubles the cell. The softest mode there has 50% of its kinetic energy on Ta, 21% on O, 15% on Na and 14% on Ca, and moves the atoms mostly along a."]}, "run_times": {"this_property": ["r²SCAN single point (24 atoms, 4×4×4 k-mesh): 21 s on 4 vCPUs (AMD EPYC).", "r²SCAN single point, 90 runs: from 12 s (24 atoms, 4×4×4 k-mesh) to 39 s (48 atoms, 32 k-points) on 16 vCPUs, summing to 41 min.", "r²SCAN DFPT permittivity and Born charges with their ground state (24 atoms, 32 k-points, further k-points of its own for the field's response): 21 s on 16 vCPUs (AMD EPYC).", "phonopy, phonon spectrum and thermal properties from given force constants (24 atoms): 8 s on 4 vCPUs (AMD EPYC).", "phonopy, phonon density of states from given force constants (24 atoms): 4 s on 4 vCPUs (AMD EPYC).", "phonopy, phonon dispersion from given force constants (24 atoms): 2 s on 4 vCPUs (AMD EPYC).", "Together these used 11 vCPU-hours."]}}